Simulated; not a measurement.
{"material": "amorphous SiO₂/largely crystalline HfO₂ with an oxide layer of 50% Al and 50% Ho, at 10.9×10¹⁴ cations/cm²", "family": "thinner and thicker dipole layers between amorphous silica and largely crystalline hafnia", "design": {"dopant": "Al", "codopant": "Ho", "share": 50, "cations": 12}, "added_cations_1e14_per_cm2": {"Al": 5.44, "Ho": 5.44}, "method": "Learned potentials made this structure. NEP89 quenched the two films, and PET-MAD relaxed them, and then, with every mass set to 25 u, melted the middle of the stack at 5000 K, held it at 3200 K for 4.5 ps, cooled it to 1400 K in 9 ps and then to 100 K, and relaxed it. r²SCAN in our DFT code at 500 eV (PAW, Γ point, dipole correction) then relaxed it for up to 12 steps, towards 0.12 eV/Å. Atoms tagged 0 stayed where the potentials put them, and those tagged 2 moved as one body. The undoped stacks' and crystalline oxides' values were calculated beforehand in our DFT code, with the same PAW files. A threshold shift is the vacuum step of a blank, which is the same stack with a layer of HfO₂, less this stack's. The learned potential is poor for open 4f shells, so it melted Y in place of Ho, and only the DFT relaxation tells the two apart. There Ho is trivalent, with its 4f electrons held in the core, so their levels are left out of the gap. The blank's layer has as many cations as this one. What HSE06 adds to the blank is taken from a blank with eight. No cell was tested for whether bonds still join the silica to the hafnia.", "check_against_measurements": "At this dose the method failed its check. With La, Al and Y, mean shifts from the blank were 0.37 V off, where predicting no shift gives 0.29, though the three came out in the measured order. From the stack with no layer, which wasn't the check's zero, they were 0.20 V off. The measured values were interpolated or scaled from other doses, and the other elements and quantities are unchecked at this one. Measured with Al alone, in other stacks: +40 mV for each 10¹⁴/cm² (Suarez-Segovia et al., IEEE Electron Device Letters), and +0.12 V for 0.56 nm of its oxide (Zheng et al., IEEE Transactions on Electron Devices, 2022). No measured shift was compared for Ho.", "limits": "There is no silicon channel, gate metal or fixed charge, and the layer was put at the interface by hand. The potentials have no explicit long-range electrostatics. PET-MAD's energies favour large dipoles more than r²SCAN's do, so it probably exaggerates differences between layers. The slab's free faces can set its gap. The melt's height is fixed by an assumed volume for each oxide, which the added thickness mostly repeats.", "note": "This is one small glass. Its step scatters from glass to glass by 0.6 to 1.2 V, depending on the layer, so only the mean of many is a prediction. A state's shares are as our DFT code divides it among the atoms, and another division would give other shares.", "caution": "Some of these results are doubtful; see the notes after them.", "zero_of_the_shifts": "The blank only adds HfO₂ to HfO₂, which should shift nothing, yet its vacuum step lies 0.41 ± 0.05 V from that of the stack with no layer, for an unknown cause. So the zero of these shifts is unsure by about that much, and those from the blank were mostly more negative than the measured ones. This layer's mean shift is negative from the blank and positive from the stack with no layer, so the calculation doesn't show which way it moves a threshold.", "threshold_shift_of_all_cells_V": {"mean": -0.282, "standard_error": 0.087, "cells": 128, "mean_from_the_stack_with_no_layer": 0.128}, "r2SCAN": {"vacuum_step_hafnia_less_silica_eV": 0.517, "slab_gap_eV": 3.491, "highest_filled_state_shares": {"O": 0.95, "Si": 0.0, "Hf": 0.05, "Ho": 0.0, "Al": 0.0}, "lowest_empty_state_shares": {"O": 0.68, "Si": 0.24, "Hf": 0.0, "Ho": 0.07, "Al": 0.01}, "threshold_shift_V": -2.768, "largest_force_left_eV_per_angstrom": 0.394, "dopants": {"Al": {"effective_coordination_number": 4.4, "oxygen_bond_angstrom": 1.817, "share_of_its_oxygens_on_Si": 0.17, "share_of_its_oxygens_on_Hf": 0.28}, "Ho": {"effective_coordination_number": 4.72, "oxygen_bond_angstrom": 2.224, "share_of_its_oxygens_on_Si": 0.23, "share_of_its_oxygens_on_Hf": 0.36}}, "Si_O_Si_bridges": 46, "oxygens_on_one_Si": 4, "O_O_bonds": 0}, "structure_from_the_learned_potentials": {"cell_angstrom": [10.5, 10.5, 30.0], "elements": "O O O O O Si Si Si Si O Si Si O O O O O O O O Si Si O O Si Si O O O O Si O O Si Si O O Si O O Si Si Si Si O Si O O O O O O Si Si O O O Si O O O O O Si O O O O O Si O O Hf O Hf Hf Hf Hf O O O O O O O O O O O Hf O O O O O O O O O O O O O O Hf Hf Hf O O O O O Hf Hf Hf O O O O O Hf Hf Hf Hf Hf Hf O Hf O Hf Hf O O O O O Hf Hf O O Hf O O O Ho O Al O O Al O Al O Ho O O Ho O O O O Ho Ho O Al O O O O Ho O Al Al O", "tags": "011010011110010011100101011000111100001111111011100001110000000000111001221111211121211221222121121212211212212121211212122122221122111121222112111111111111111111111111111111", "positions_angstrom": [[1.5, 6.109, 8.701], [7.529, 0.824, 11.933], [9.842, 10.197, 12.335], [9.453, 1.032, 5.374], [8.009, 8.706, 11.121], [4.208, 8.184, 6.379], [9.647, 2.476, 6.169], [7.013, 7.368, 11.298], [0.79, 0.324, 12.871], [3.391, 9.301, 10.181], [7.215, 4.69, 9.666], [3.072, 6.487, 8.568], [7.533, 4.379, 8.071], [9.771, 5.206, 12.617], [8.498, 3.562, 5.756], [2.8, 2.696, 7.693], [2.009, 1.55, 9.862], [0.686, 3.831, 10.744], [2.799, 7.437, 11.987], [9.347, 2.106, 7.732], [7.524, 4.675, 6.484], [9.883, 4.786, 11.059], [7.769, 8.031, 7.813], [3.298, 3.25, 11.23], [6.704, 9.218, 7.843], [0.281, 7.052, 9.093], [5.441, 7.734, 11.605], [3.265, 4.152, 5.609], [8.193, 6.123, 6.1], [9.105, 8.671, 5.573], [1.778, 2.647, 11.041], [5.61, 2.723, 12.459], [9.112, 0.386, 9.894], [6.038, 1.117, 12.515], [9.963, 10.041, 5.886], [0.976, 9.902, 5.366], [5.645, 8.907, 6.658], [2.952, 1.328, 8.558], [5.098, 0.322, 11.427], [1.165, 1.804, 12.293], [4.177, 6.705, 11.493], [2.199, 8.683, 11.069], [8.577, 10.265, 11.303], [4.82, 3.784, 11.463], [9.918, 6.193, 10.17], [2.338, 2.895, 6.137], [8.009, 8.822, 13.996], [3.838, 6.467, 9.958], [7.072, 6.291, 10.062], [3.351, 7.867, 7.732], [0.69, 3.065, 6.005], [9.98, 10.101, 7.508], [4.397, 5.188, 6.247], [4.76, 10.14, 9.982], [5.913, 9.221, 9.297], [4.604, 5.268, 12.137], [5.934, 4.643, 6.044], [2.359, 10.478, 5.981], [3.961, 5.355, 7.816], [3.424, 9.337, 5.559], [2.252, 0.192, 7.613], [2.692, 1.472, 5.387], [4.458, 0.77, 8.822], [8.807, 7.499, 6.706], [10.143, 7.243, 7.569], [4.354, 6.725, 5.632], [0.951, 8.252, 10.057], [8.474, 4.095, 10.542], [5.822, 3.96, 10.171], [9.003, 0.622, 8.289], [7.481, 0.161, 7.86], [1.782, 9.742, 12.19], [3.993, 5.07, 24.205], [5.143, 3.319, 24.63], [8.204, 8.563, 20.453], [5.538, 3.381, 19.397], [0.341, 6.805, 19.198], [0.38, 10.328, 19.203], [10.393, 3.328, 24.634], [1.538, 8.618, 19.148], [4.109, 6.851, 20.651], [4.124, 3.315, 20.841], [2.701, 3.326, 24.581], [9.293, 3.271, 20.684], [5.463, 5.07, 22.816], [9.497, 1.584, 18.722], [9.518, 8.511, 18.713], [5.462, 8.572, 22.813], [10.389, 10.328, 24.629], [5.599, 10.333, 19.163], [7.948, 10.326, 24.579], [7.99, 8.576, 22.622], [5.464, 1.573, 22.811], [6.764, 1.639, 18.962], [2.698, 10.323, 24.576], [1.62, 10.357, 20.974], [5.152, 6.888, 17.134], [2.742, 1.578, 22.621], [1.536, 1.561, 19.083], [2.74, 8.577, 22.617], [5.882, 8.529, 15.27], [5.14, 10.322, 24.626], [5.138, 6.82, 24.628], [4.672, 3.885, 16.406], [5.527, 6.796, 19.198], [1.328, 10.328, 23.103], [2.954, 1.611, 20.485], [7.991, 5.074, 22.624], [10.389, 6.825, 24.63], [6.773, 8.561, 19.015], [7.946, 6.829, 24.579], [6.833, 6.822, 20.938], [6.582, 3.322, 23.104], [8.192, 1.552, 20.439], [1.332, 3.329, 23.105], [4.13, 10.398, 20.57], [9.354, 6.887, 20.695], [7.993, 1.578, 22.623], [6.847, 10.344, 20.912], [7.95, 3.326, 24.581], [2.952, 5.072, 20.531], [3.991, 8.571, 24.202], [9.241, 8.575, 24.207], [8.232, 5.113, 20.483], [6.578, 6.822, 23.105], [9.244, 5.075, 24.208], [2.697, 6.827, 24.572], [3.996, 1.572, 24.205], [1.592, 6.748, 20.916], [0.234, 3.315, 19.211], [6.579, 10.324, 23.104], [0.212, 8.577, 22.817], [0.542, 3.239, 17.143], [6.818, 3.315, 20.98], [9.639, 5.097, 18.979], [1.669, 4.987, 18.932], [9.245, 1.577, 24.208], [2.996, 8.619, 20.472], [0.214, 1.581, 22.817], [2.742, 5.072, 22.619], [1.326, 6.826, 23.101], [9.37, 10.313, 20.591], [6.79, 5.073, 19.023], [0.212, 5.076, 22.815], [4.891, 1.694, 16.296], [6.064, 5.759, 14.729], [1.885, 7.35, 15.903], [1.567, 3.359, 20.933], [8.355, 2.947, 15.245], [6.96, 7.312, 14.459], [2.91, 1.344, 16.017], [4.683, 8.617, 16.749], [2.937, 8.851, 16.09], [2.498, 4.128, 17.064], [7.49, 6.669, 12.68], [0.707, 7.004, 17.179], [9.567, 8.473, 16.462], [0.517, 10.249, 17.028], [2.992, 5.933, 15.786], [5.392, 10.247, 17.088], [6.009, 0.681, 14.094], [7.999, 4.639, 14.177], [9.578, 1.654, 16.421], [4.275, 8.615, 18.75], [7.012, 9.914, 14.98], [4.252, 4.969, 18.909], [8.239, 10.365, 16.145], [4.284, 1.842, 18.692], [0.855, 0.324, 14.466], [9.666, 7.517, 13.273], [8.574, 6.615, 15.079], [1.915, 10.413, 15.903], [4.814, 5.606, 15.948], [0.628, 7.919, 14.762]]}, "structure_after_r2SCAN": {"cell_angstrom": [10.5, 10.5, 30.0], "elements": "O O O O O Si Si Si Si O Si Si O O O O O O O O Si Si O O Si Si O O O O Si O O Si Si O O Si O O Si Si Si Si O Si O O O O O O Si Si O O O Si O O O O O Si O O O O O Si O O Hf O Hf Hf Hf Hf O O O O O O O O O O O Hf O O O O O O O O O O O O O O Hf Hf Hf O O O O O Hf Hf Hf O O O O O Hf Hf Hf Hf Hf Hf O Hf O Hf Hf O O O O O Hf Hf O O Hf O O O Ho O Al O O Al O Al O Ho O O Ho O O O O Ho Ho O Al O O O O Ho O Al Al O", "tags": "011010011110010011100101011000111100001111111011100001110000000000111001221111211121211221222121121212211212212121211212122122221122111121222112111111111111111111111111111111", "positions_angstrom": [[1.5, 6.109, 8.701], [7.48, 0.848, 11.77], [9.808, 10.123, 12.182], [9.453, 1.032, 5.374], [7.963, 8.711, 10.954], [4.208, 8.184, 6.379], [9.647, 2.476, 6.169], [6.971, 7.371, 11.139], [0.693, 0.372, 12.686], [3.362, 9.272, 10.09], [7.151, 4.708, 9.636], [3.072, 6.487, 8.568], [7.533, 4.379, 8.071], [9.856, 5.164, 12.521], [8.498, 3.562, 5.756], [2.8, 2.696, 7.693], [1.98, 1.533, 9.823], [0.637, 3.854, 10.534], [2.79, 7.504, 11.976], [9.347, 2.106, 7.732], [7.524, 4.675, 6.484], [9.858, 4.784, 10.965], [7.769, 8.031, 7.813], [3.215, 3.291, 11.159], [6.704, 9.218, 7.843], [0.281, 7.058, 9.083], [5.424, 7.728, 11.546], [3.265, 4.152, 5.609], [8.193, 6.123, 6.1], [9.105, 8.671, 5.573], [1.708, 2.686, 10.931], [5.521, 2.686, 12.35], [9.137, 0.413, 9.865], [6.005, 1.103, 12.417], [9.963, 10.041, 5.886], [0.976, 9.902, 5.366], [5.645, 8.907, 6.658], [2.952, 1.328, 8.558], [5.046, 0.264, 11.388], [0.988, 1.88, 12.139], [4.142, 6.72, 11.499], [2.188, 8.722, 11.037], [8.516, 10.254, 11.214], [4.748, 3.795, 11.418], [9.868, 6.222, 10.129], [2.338, 2.895, 6.137], [8.021, 8.76, 13.8], [3.8, 6.459, 9.965], [6.984, 6.322, 9.883], [3.351, 7.867, 7.732], [0.69, 3.065, 6.005], [9.98, 10.101, 7.508], [4.397, 5.188, 6.247], [4.731, 10.108, 9.95], [5.888, 9.194, 9.268], [4.535, 5.266, 12.115], [5.934, 4.643, 6.044], [2.359, 10.478, 5.981], [3.961, 5.355, 7.816], [3.424, 9.337, 5.559], [2.252, 0.192, 7.613], [2.692, 1.472, 5.387], [4.458, 0.77, 8.822], [8.807, 7.499, 6.706], [10.143, 7.243, 7.569], [4.354, 6.725, 5.632], [0.921, 8.253, 10.06], [8.407, 4.136, 10.526], [5.757, 3.988, 10.126], [9.003, 0.622, 8.289], [7.481, 0.161, 7.86], [1.796, 9.876, 12.057], [4.268, 4.89, 23.598], [5.418, 3.139, 24.022], [8.441, 8.357, 19.856], [5.847, 3.199, 18.858], [0.615, 6.617, 18.635], [0.632, 10.135, 18.684], [10.668, 3.149, 24.026], [1.801, 8.411, 18.543], [4.375, 6.748, 20.012], [4.407, 3.099, 20.26], [2.976, 3.146, 23.973], [9.592, 3.084, 20.102], [5.739, 4.89, 22.208], [9.792, 1.373, 18.214], [9.781, 8.272, 18.187], [5.738, 8.392, 22.206], [10.665, 10.148, 24.021], [5.873, 10.205, 18.579], [8.223, 10.146, 23.972], [8.265, 8.396, 22.014], [5.739, 1.393, 22.204], [7.082, 1.488, 18.377], [2.973, 10.143, 23.969], [1.903, 10.174, 20.374], [5.086, 6.721, 16.639], [3.017, 1.398, 22.014], [1.823, 1.351, 18.474], [3.016, 8.397, 22.009], [5.837, 8.327, 14.816], [5.415, 10.142, 24.019], [5.413, 6.64, 24.021], [4.358, 3.861, 15.82], [5.81, 6.584, 18.61], [1.604, 10.148, 22.496], [3.234, 1.426, 19.891], [8.266, 4.894, 22.017], [10.664, 6.645, 24.022], [7.022, 8.377, 18.368], [8.222, 6.649, 23.972], [7.109, 6.637, 20.326], [6.857, 3.142, 22.497], [8.479, 1.362, 19.868], [1.607, 3.149, 22.498], [4.429, 10.24, 20.026], [9.636, 6.693, 20.124], [8.268, 1.398, 22.016], [7.11, 10.157, 20.287], [8.225, 3.146, 23.973], [3.244, 4.885, 19.927], [4.266, 8.391, 23.595], [9.516, 8.395, 23.6], [8.537, 4.925, 19.886], [6.853, 6.642, 22.497], [9.519, 4.895, 23.601], [2.972, 6.647, 23.965], [4.271, 1.392, 23.597], [1.868, 6.529, 20.301], [0.528, 3.092, 18.639], [6.854, 10.144, 22.496], [0.488, 8.397, 22.21], [0.6, 3.068, 16.54], [7.124, 3.155, 20.393], [9.962, 4.9, 18.412], [2.001, 4.769, 18.286], [9.52, 1.398, 23.601], [3.268, 8.481, 19.869], [0.489, 1.401, 22.21], [3.017, 4.892, 22.012], [1.602, 6.646, 22.493], [9.621, 10.098, 20.046], [7.126, 4.89, 18.395], [0.488, 4.896, 22.208], [4.844, 1.694, 15.88], [6.249, 5.577, 14.41], [1.992, 7.354, 15.252], [1.858, 3.184, 20.318], [8.37, 2.765, 14.914], [7.04, 7.203, 14.177], [2.983, 1.161, 15.412], [4.714, 8.505, 16.285], [3.008, 8.801, 15.58], [2.208, 4.41, 16.192], [7.548, 6.594, 12.418], [0.967, 6.652, 16.532], [9.643, 8.37, 16.028], [0.636, 10.032, 16.593], [3.101, 6.033, 14.867], [5.643, 10.145, 16.418], [6.019, 0.646, 13.955], [8.178, 4.567, 14.034], [9.665, 1.442, 15.957], [4.484, 8.627, 18.121], [6.906, 9.81, 14.943], [4.657, 4.814, 18.474], [8.352, 10.165, 15.909], [4.604, 1.603, 18.132], [0.678, 0.421, 14.267], [9.621, 7.535, 12.936], [8.69, 6.581, 14.809], [1.961, 10.302, 15.467], [4.79, 5.522, 15.37], [0.662, 8.019, 14.276]]}, "notes_on_the_results": {"known_limit": "Where our DFT code holds a lanthanide's 4f shell in the core, it uses pslibrary's PAW files with an added f projector. That projector was set by agreement with VASP, so a repeat in VASP isn't wholly independent. "}, "run_times": ["melt and quench of 2 cells with the learned potential PET-MAD, 64 runs (174 atoms): 2,247 to 5,195 s each on 4 vCPUs (AMD EPYC, Intel Xeon).", "r²SCAN relaxation in our DFT code, 128 runs (174 atoms): 154 to 872 s each on 16 vCPUs (AMD EPYC, Intel Xeon).", "HSE06 single point in our DFT code, 4 runs (174 atoms): 819 to 1,365 s each on 16 vCPUs (AMD EPYC, Intel Xeon)."]}